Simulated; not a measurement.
{"formula": "Pb4ZrTi3O12", "space_group": "I4mm", "property": "core-level shift in X-ray photoemission", "of": {"line": "Zr 3d", "reference": "zirconium, in space group 194"}, "method": {"name": "r²SCAN without spin–orbit coupling, with a core electron taken out of one atom in a supercell of 80 atoms, and the valence electrons relaxed (ΔSCF). Our own script subtracts the reference crystal's result", "program": "VASP 6.6.1, with our DFT code and pydefect 0.10.1 for a charged supercell's images", "known_error": "In our tests on 16 lines of oxides with a gap, 11 shifts were 0.4 to 1.5 eV above the measured ones, by 1.1 on average, and the others, which were Ti's and those of the narrow-gap Bi₂O₂Se, were up to 0.8 below them."}, "notes": ["The hole leaves the supercell charged. The screening part includes a correction of +0.34 eV for its periodic images, with the electrons' permittivity of 5.7 to 6.0 that our DFT code gives in r²SCAN.", "Counted from the valence band's top, as the known error's measurements of such crystals are too, a shift tells as much of that top as of the atom's charge. Counted from the Fermi level, as most spectra are, the line would lie higher by up to that top's real distance from the conduction band. The top is r²SCAN's, whose error differs between kinds of state, so a small shift between two crystals with unlike tops may be the functional's.", "A positive shift is a higher binding energy than the reference's. The initial-state part is from the level's depth in the ground state, and the screening part is positive where the hole is screened less well than in the reference. Satellites, vibrations and surfaces are left out.", "The level's depth is from the crystal's own cell, and the screening part from two runs of the supercell with the same settings, with the hole and without. There the hole's atom is a species of its own, and the others may have softer PAW files.", "The reference was calculated at its measured structure.", "The remaining notes are on the crystal's structure and ground state.", "The gap in r²SCAN is typically 20 to 30% too narrow, by our tests."], "structure": {"cell": {"a": 7.869, "c": 8.669}, "sites": [["Pb", "8c", 0.241, 0.241, 0], ["Zr", "2a", 0, 0, 0.2853], ["Ti", "2a", 0, 0, 0.7703], ["Ti", "4b", 0, 0.5, 0.2744], ["O", "2a", 0, 0, 0.0594], ["O", "2a", 0, 0, 0.5675], ["O", "4b", 0, 0.5, 0.0734], ["O", "8d", 0.2482, 0, 0.8185], ["O", "8d", 0.2601, 0, 0.3261]], "relaxed_in": "r²SCAN", "starting_structure": "an ordered model of a disordered alloy, made by putting other elements into a structure from the Materials Project or the Crystallography Open Database and relaxing it with the learned potential PET-OMat"}, "values": {"binding_energy_from_the_valence_band_top_eV": 179.74, "binding_energy_shift_eV": 0.94, "initial_state_part_eV": -1.03, "screening_part_eV": 1.97, "counted_from": "the valence band's top", "reference_counted_from": "the Fermi level"}, "ground_state": {"method": "r²SCAN", "program": "our DFT code", "energy_above_hull_meV_per_atom": 17, "magnetic_order": "none"}, "run_times": {"this_property": ["Our DFT code, r²SCAN DFPT permittivity and Born charges with their ground state (20 atoms, 4×4×4 k-mesh, further k-points of its own for the field's response): 15 s on 16 vCPUs (AMD EPYC).", "pydefect, image-charge correction: 1 s on 4 vCPUs (Intel Xeon).", "Its runs, timed or not, include those on its reference."]}}